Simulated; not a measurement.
{"formula": "FeCr2S4", "space_group": "C2/m", "property": "dielectric response", "method": {"name": "r²SCAN+U (U = 1 eV on Cr and 2.5 eV on Fe) finite displacements for the vibrations and the Born charges, by forces and Berry phases, and PBEsol+U (U = 2.8 eV on Cr and 3.5 eV on Fe) perturbation theory for the electronic permittivity, at 0 K, in its magnetic order", "program": "dft", "known_error": "In our tests on magnetic insulators, nearly all with a U, PBEsol's electronic permittivity on its own structures was typically 17% above the measured one (17 crystals, whose mean errors ran from 5 to 40%), and in CrN, where it stood in as it does here, both permittivities were about 35% above those of one measured film."}, "notes": ["Those differ slightly, which adds to the error of any difference between the runs, and can by itself fail a check.", "The indices and the reflectance, at normal incidence, hold well below the gap and above the vibrations, and the polarisability is by Clausius and Mossotti's relation. A single permittivity is a mean over directions, and the single index and the reflectance follow from the mean electronic permittivity. The principal indices are listed lowest first, and the birefringence is their spread.", "Tensors have x along a and y in the plane of a and b, and a Born tensor is that of the atom at its site's listed position, with a row for each direction of the field. An element's sites are numbered in the structure's order.", "The listed frequencies are harmonic, at Γ and transverse, with each degenerate set given once. Stability away from Γ wasn't calculated.", "The remaining notes are on the crystal's structure and ground state.", "A real form can lie above another if it is made at high pressure or temperature. DFT can also misrank two forms, as r²SCAN puts rutile above anatase, and hcp Co above bcc.", "r²SCAN's large moments can open a gap in a chalcogenide or pnictide of Fe, Co or Ni that is really a metal, as FeSe is, though a real gap may also be over twice as wide.", "r²SCAN can choose the wrong magnetic order, or give one to a crystal that really has none."], "caution": "Some of these results are doubtful; see the notes after them.", "values": {"static_permittivity": 16.1, "electronic_permittivity": 11.4, "ionic_permittivity": 4.7, "refractive_index": 3.38, "principal_refractive_indices": [3.227, 3.382, 3.522], "birefringence": 0.296, "reflectance_below_the_gap": 0.295, "electronic_polarisability_Å3_per_formula_unit": 22.7, "static_permittivity_tensor": [[15.3, 0, 0.5], [0, 18.4, 0], [0.5, 0, 14.6]], "electronic_permittivity_tensor": [[10.6, 0, -0.4], [0, 12.4, 0], [-0.4, 0, 11.3]], "born_charges_e": [{"site": "Fe", "mean": 2.39, "tensor": [[3.15, 0, 0.98], [0, 2.26, 0], [0.99, 0, 1.77]]}, {"site": "Cr", "mean": 2.4, "tensor": [[1.71, 0, -0.66], [0, 2.97, 0], [-0.81, 0, 2.5]]}, {"site": "S1", "mean": -1.4, "tensor": [[-1.13, 0, 0.02], [0, -1.33, 0], [0.18, 0, -1.74]]}, {"site": "S2", "mean": -2.19, "tensor": [[-2.16, 0, 0.15], [0, -2.77, 0], [0.12, 0, -1.64]]}], "infrared_active_frequencies_cm-1": [112, 145, 182, 238, 245, 315, 323, 334, 369], "permittivity_that_each_adds": [0.19, 0.02, 1.17, 1.22, 0.34, 0.15, 0.8, 0.59, 0.22], "other_optical_frequencies_cm-1": [169, 171, 221, 232, 274, 290, 320, 328, 364], "highest_polar_longitudinal_frequency_cm-1": 383}, "measured": ["Measured on FeCr2S4 (cubic spinel, Fd-3m): electronic permittivity 11.5 (single crystal, fit to infrared reflectivity).", "Measured on FeCr2S4 (cubic spinel, Fd-3m): highest zone-centre phonon 380 cm⁻¹ (single crystal, FIR reflectivity).", "Measured on Cr2FeS4 (Fd-3m): static permittivity 21.4 (powder, 5 K, kHz dielectric spectroscopy)."], "structure": {"cell": {"a": 12.849, "b": 3.458, "c": 6.03, "beta": 118.29}, "sites": [["Fe", "2a", 0, 0, 0], ["Cr", "4i", 0.2609, 0, 0.2715], ["S", "4i", 0.1299, 0, 0.4519], ["S", "4i", 0.366, 0, 0.0291]], "relaxed_in": "r²SCAN", "starting_structure": "a calculated one from the Materials Project"}, "ground_state": {"method": "r²SCAN", "program": "dft", "energy_above_hull_meV_per_atom": 30, "magnetic_order": "ferrimagnetic", "kind_of_order_is_decided_in_this_method": false}, "notes_on_the_results": {"notes": ["In r²SCAN the gap is under 0.3 eV, so the crystal was relaxed again in r²SCAN+U, with a U of 1 eV on Cr and 2.5 eV on Fe. These results are for that crystal, and the structure that is given is the one from which it began. The new cell is 3.6% larger, and its gap on the k-mesh is 1.17 eV.", "Perturbation theory here doesn't take r²SCAN with spin, so the electronic permittivity is PBEsol+U's, on the same structure. HSE06 gave no electronic permittivity. The response to a field didn't converge with the k-points of our usual mesh, and no finer one was run. So PBEsol stood in for HSE06, with a U of 2.8 eV on Cr and 3.5 eV on Fe. In our tests PBEsol+U's value was 8 to 34% above HSE06's in seven magnets, and 81% in one with a narrow gap, so it doesn't compare well with another crystal's in HSE06.", "Of the 4.70 that the ions add to the mean permittivity, 1.22 comes from the vibration at 238 cm⁻¹ (kinetic energy 88% S), 1.17 from that at 182 cm⁻¹ (73% Fe and 23% S) and 0.80 from that at 323 cm⁻¹ (50% Cr and 48% S). The lowest vibration that adds 0.1 or more is at 112 cm⁻¹ (77% Fe and 17% Cr), and adds 0.19. The polar vibrations' mean frequency, weighted by what each adds and taken over inverse squares, is 222 cm⁻¹.", "The lowest optical vibration's kinetic energy is 77% Fe and 17% Cr, and the highest one's 70% S and 29% Cr.", "With so narrow a gap the electronic permittivity can be far off.", "The structure's symmetry forbids piezoelectricity.", "For comparison, the crystal was relaxed again and calculated wholly in PBEsol, with a U of 2.8 eV on Cr and 3.5 eV on Fe. Against the new cell's, its volume there is 3.3% smaller. Its gap on the k-mesh is then 0.61 eV. That gives a mean electronic permittivity of 11.87 and a static one of 16.3, with the lowest vibration at 116 cm⁻¹. That relaxation, and any run in PBEsol with phonons or Berry phases, count in this record's times, but not in its values.", "A separate calculation in HSE06, on the structure that is given, and free to go on to a finer k-mesh, gave a mean electronic permittivity of 8.90.", "The remaining notes are on the crystal's structure and ground state.", "The crystal lies 30 meV per atom above another structure of this formula, a measured one (COD 9012149) in space group Fd-3m.", "The magnetic order is undecided, since the lowest states are too close to rank with confidence.", "The gap depends on the order: in r²SCAN and on the same k-points, another state, with opposed spins and no net moment, has a gap of 0.50 eV."]}, "run_times": {"this_property": ["r²SCAN+U single point (7 atoms, 80 k-points, spin-polarised): 26 s on 4 vCPUs (AMD EPYC).", "r²SCAN+U search for the lowest filling of the orbitals, 2 runs (7 atoms, 36 k-points, spin-polarised, light settings): 7 to 22 s each on 4 vCPUs (AMD EPYC).", "r²SCAN+U single point, 4 runs (7 atoms, spin-polarised): from 10 s (48 k-points, light settings) to 26 s (288 k-points) on 4 vCPUs (AMD EPYC), summing to 58 s.", "r²SCAN+U relaxation (7 atoms, 80 k-points, spin-polarised, 6 steps): 23 s on 4 vCPUs (AMD EPYC).", "r²SCAN+U single point with band energies, 3 runs (7 atoms, 288 k-points, spin-polarised): from 10 s (bands at 30 k-points) to 15 s (bands at 69 k-points) on 16 vCPUs (AMD EPYC), summing to 37 s.", "r²SCAN+U finite-difference Γ-point phonons with their ground state (7 atoms, 200 k-points, spin-polarised): 2.2 min on 16 vCPUs (AMD EPYC).", "r²SCAN+U single point with Berry-phase polarisation, 11 runs (7 atoms, 726 k-points, spin-polarised): 57 s to 2.3 min each on 16 vCPUs (AMD EPYC), summing to 16 min.", "r²SCAN+U single point with Berry-phase polarisation, 4 runs (7 atoms, 726 k-points, spin-polarised): 51 to 74 s each on 16 vCPUs (AMD EPYC), summing to 4.0 min.", "HSE06 single point (7 atoms, 64 k-points, spin-polarised): 2.0 min on 16 vCPUs (AMD EPYC).", "HSE06 DFPT permittivity and Born charges with their ground state (7 atoms, 64 k-points, spin-polarised): 21 min on 16 vCPUs (AMD EPYC).", "PBEsol+U single point, 2 runs (7 atoms, 80 k-points, spin-polarised): 10 to 12 s each on 4 vCPUs (AMD EPYC).", "PBEsol+U search for the lowest filling of the orbitals, 3 runs (7 atoms, 36 k-points, spin-polarised, light settings): 4 to 63 s each on 4 vCPUs (AMD EPYC), summing to 71 s.", "PBEsol+U single point, 6 runs (7 atoms, spin-polarised): from 6 s (48 k-points, light settings) to 27 s (384 k-points) on 4 vCPUs (AMD EPYC), summing to 67 s.", "PBEsol+U single point with band energies, 2 runs (7 atoms, spin-polarised): 14 s (288 k-points, bands at 282 k-points) and 16 s (384 k-points, bands at 283 k-points) on 16 vCPUs (AMD EPYC).", "PBEsol+U single point with band energies, 4 runs (7 atoms, spin-polarised): from 16 s (288 k-points, bands at 66 k-points) to 23 s (384 k-points, bands at 76 k-points) on 4 vCPUs (AMD EPYC), summing to 76 s.", "PBEsol+U DFPT permittivity and Born charges with their ground state (7 atoms, 200 k-points, further k-points of its own for the field's response, spin-polarised): 2.1 min on 16 vCPUs (AMD EPYC).", "PBEsol+U relaxation (7 atoms, 160 k-points, spin-polarised, 6 steps): 14 s on 16 vCPUs (AMD EPYC).", "PBEsol+U DFPT Γ-point phonons, permittivity and Born charges with their ground state (7 atoms, 200 k-points, 480-point k-mesh for the field's response in a reduced basis, 1,536-point k-mesh for the sum of the electric susceptibility, spin-polarised): 5.6 min on 16 vCPUs (AMD EPYC).", "Together these used 15 vCPU-hours."]}}